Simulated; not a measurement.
{"formula": "Sc2HfZr", "space_group": "Pmm2", "property": "electric field gradients and quadrupole couplings", "method": {"name": "r²SCAN", "program": "dft", "known_error": "In our tests on 74 crystals, 83 quadrupole couplings of various elements lay typically 10% from the measured ones, and within 25% four times in five, though small ones can be far off."}, "notes": ["The gradients are for atoms at rest. Vzz is the tensor's principal value of largest size. A coupling is the size of eQVzz/h, for the isotope's tabulated quadrupole moment Q (Stone, IAEA, INDC(NDS)-0833, 2021). A site's number counts its element's sites in the structure's order.", "Spin–orbit coupling is left out, which can move the gradients at and beside Hf. In our tests it moved some heavy elements' by next to nothing, and Bi's in Bi₂Se₃ by over half."], "caution": "Some of these results are doubtful; see the notes after them.", "values": {"sites": {"Sc1": {"Vzz_1e21_V_per_m2": -2.03, "asymmetry": 0.87, "Vzz_axis": "along c (towards a neighbouring Hf)", "isotope": "45Sc", "quadrupole_coupling_size_MHz": 10.8, "highest_NQR_line_MHz": 2.12}, "Sc2": {"Vzz_1e21_V_per_m2": 1.48, "asymmetry": 0.46, "Vzz_axis": "along a (towards a neighbouring Sc)", "isotope": "45Sc", "quadrupole_coupling_size_MHz": 7.86, "highest_NQR_line_MHz": 1.65}, "Hf": {"Vzz_1e21_V_per_m2": -11.1, "asymmetry": 0.29, "isotope": "177Hf", "quadrupole_coupling_size_MHz": 908, "highest_NQR_line_MHz": 193}, "Zr": {"Vzz_1e21_V_per_m2": 3.45, "asymmetry": 0.68, "isotope": "91Zr", "quadrupole_coupling_size_MHz": 14.7, "highest_NQR_line_MHz": 4.1}}}, "structure": {"cell": {"a": 3.236, "b": 4.501, "c": 6.52}, "sites": [["Sc", "1a", 0, 0, 0], ["Sc", "1d", 0.5, 0.5, 0.2722], ["Hf", "1a", 0, 0, 0.5214], ["Zr", "1d", 0.5, 0.5, 0.7451]], "relaxed_in": "r²SCAN", "starting_structure": "a calculated one from the Alexandria database"}, "ground_state": {"method": "r²SCAN", "program": "dft", "energy_above_hull_meV_per_atom": 83, "magnetic_order": "none"}, "notes_on_the_results": {"notes": ["At Hf and Zr, a coarser mesh of k-points may change the gradient by up to a quarter, or by 0.04 × 10²¹ V/m² where it is small.", "Where the asymmetry is near 1, Vzz's sign and axis say little."]}, "run_times": {"this_property": ["r²SCAN single point with electric field gradients, 2 runs (4 atoms): 13 s (3,978 k-points) and 29 s (10,368 k-points) on 16 vCPUs (AMD EPYC)."]}}